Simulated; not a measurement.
{"formula": "Na3LaU2Te6", "space_group": "C2/m", "property": "electric field gradients and quadrupole couplings", "method": {"name": "r²SCAN+rVV10", "program": "dft", "known_error": "In our tests on 74 crystals, none a known magnet or with a U, 83 quadrupole couplings lay typically 10% from the measured ones, but small ones can be far off, and in four salts with nearly degenerate d orbitals Fe's Mössbauer splittings were mostly 1.6 to 3 times too large."}, "notes": ["The gradients are for atoms at rest. Vzz is the tensor's principal value of largest size. A coupling is the size of eQVzz/h, for the isotope's tabulated quadrupole moment Q (Stone, IAEA, INDC(NDS)-0833, 2021). A site's number counts its element's sites in the structure's order.", "Spin–orbit coupling is left out, which can move the gradients at and beside U and Te. In our tests it moved some heavy elements' by next to nothing, and Bi's in Bi₂Se₃ by over half.", "The remaining notes are on the crystal's structure and ground state.", "A partly filled 5f shell has several states in r²SCAN, and a calculation can end in one that is up to 0.1 eV per atom above the lowest, with another gap and another ranking of the magnetic orders.", "The ground state's moments on uranium are the spins alone, without the orbital moments that spin–orbit coupling brings. The real moments on uranium, and their order, may be quite different, or they may vanish.", "The ground state's band edges weren't searched for again with spin–orbit coupling, so its gap with that may be too wide. The ground state's two gaps alone don't show whether spin–orbit coupling has inverted the bands.", "With moments on an open 5f shell, the gap in r²SCAN+rVV10 was typically one to two thirds of HSE06's in our tests, both without spin–orbit coupling, which may narrow them.", "With spin–orbit coupling a gap in r²SCAN+rVV10 is usually too narrow, unless the bands are inverted, so it needn't be nearer the real one than the gap without.", "r²SCAN+rVV10 can choose the wrong magnetic order, or give one to a crystal that really has none."], "values": {"sites": {"Na1": {"Vzz_1e21_V_per_m2": -0.111, "asymmetry": 0.06, "Vzz_axis": "towards a neighbouring Te", "isotope": "23Na", "quadrupole_coupling_size_MHz": 0.278, "highest_NQR_line_MHz": 0.139}, "Na2": {"Vzz_1e21_V_per_m2": 0.057, "asymmetry": 0.3, "Vzz_axis": "towards a neighbouring Te", "isotope": "23Na", "quadrupole_coupling_size_MHz": 0.144, "highest_NQR_line_MHz": 0.073}, "La": {"Vzz_1e21_V_per_m2": 1.48, "asymmetry": 0.08, "isotope": "139La", "quadrupole_coupling_size_MHz": 7.36, "highest_NQR_line_MHz": 1.58}, "U": {"Vzz_1e21_V_per_m2": null}, "Te1": {"Vzz_1e21_V_per_m2": -0.81, "asymmetry": 0.43}, "Te2": {"Vzz_1e21_V_per_m2": -0.84, "asymmetry": 0.48}}}, "structure": {"cell": {"a": 7.889, "b": 13.665, "c": 7.876, "beta": 109.52}, "sites": [["Na", "2a", 0, 0, 0], ["Na", "4g", 0, 0.3346, 0], ["La", "2d", 0, 0.5, 0.5], ["U", "4h", 0, 0.1669, 0.5], ["Te", "4i", 0.2438, 0, 0.7443], ["Te", "8j", 0.2497, 0.1687, 0.2557]], "relaxed_in": "r²SCAN+rVV10", "starting_structure": "a calculated one from the Alexandria database"}, "ground_state": {"method": "r²SCAN+rVV10", "program": "dft", "energy_above_hull_meV_per_atom": 0, "magnetic_order": "antiferromagnetic"}, "notes_on_the_results": {"notes": ["In 10²¹ V/m², Vzz comes out as +1.58 (asymmetry 0.16) at U. That isn't given as a value, since the f shell may be partly filled, and this calculation can't be relied on for which of its orbitals are filled.", "The gradients are those of the magnetic state, whose order, uneven filling of the orbitals or slight distortion can give a site a gradient or an asymmetry that the structure's symmetry forbids. Where it makes a site's atoms differ, the largest is given. Vzz runs from −0.84 to −0.73 at Te2. An NQR line leaves out the hyperfine field of that order, which would split it."]}, "run_times": {"this_property": ["r²SCAN+rVV10 single point with electric field gradients, with its SCF unconverged (24 atoms, 64 k-points, spin-polarised): 25 min on 16 vCPUs (Intel Xeon).", "r²SCAN+rVV10 single point with electric field gradients (24 atoms, 64 k-points, spin-polarised): 31 min on 32 vCPUs (Intel Xeon).", "Together these used 23 vCPU-hours."]}}